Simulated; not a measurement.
{"formula": "Rb4Ce3PuS8", "space_group": "R-3m", "property": "effective masses", "method": {"name": "r²SCAN+rVV10 without spin–orbit coupling or phonons, as the bare bands' conductivity masses, averaged over each edge's carriers at 300 K", "program": "The DFT code and BoltzTraP2 26.3.1"}, "notes": ["A carrier's mass is the harmonic mean over directions.", "The distance to the next band is the least at one k-point, among the states within 0.1 eV of the edge.", "The masses are averaged over magnetic domains.", "A density-of-states mass is that of one band with both spins which would hold as many carriers.", "The moments are held in their order, which a real crystal may have lost at 300 K. Another order, even of nearly the same energy, can halve or double a heavy mass.", "Values are capped at 50 mₑ. A heavier mass is only rough, and the interpolation's noise can make it far too light.", "The calculated cell is nearly 4 copies of a smaller one. That folds the bands, so the next band can be the same one, brought from another wavevector.", "In reality an actinide's 5f bands are much changed by spin–orbit coupling and by correlation, which are left out, so the figures for any edge that is made of them are only a rough guide.", "The remaining notes are on the crystal's structure and ground state.", "r²SCAN leaves the 4f electron of trivalent Ce at the Fermi level, which can make an insulator a metal. A partly filled 4f shell has several states in r²SCAN, and a calculation can end in one that is up to 0.1 eV per atom above the lowest.", "A partly filled 5f shell has several states in r²SCAN, and a calculation can end in one that is up to 0.1 eV per atom above the lowest, with another gap and another ranking of the magnetic orders.", "r²SCAN puts the filled 5f levels of plutonium too high and the empty ones too low, so the real gap may be much wider than r²SCAN's.", "r²SCAN+rVV10 can choose the wrong magnetic order, or give one to a crystal that really has none."], "caution": "Some of these results are doubtful; see the notes after them.", "values": {"electron_mass_mₑ": 19, "electron_masses_by_direction_mₑ": {"in the ab plane": 14, "along c": "over 50"}, "electron_density_of_states_mass_mₑ": 7.1, "effective_density_of_conduction_states_at_300_K_per_cm3": 4.7e+20, "distance_to_the_next_conduction_band_of_its_spin_eV": 0.05, "distance_to_the_conduction_bottom_of_the_other_spin_eV": 0.64, "hole_mass_mₑ": "over 50", "hole_masses_by_direction_mₑ": {"in the ab plane": "over 50", "along c": "over 50"}, "hole_density_of_states_mass_mₑ": 20, "effective_density_of_valence_states_at_300_K_per_cm3": 2.2e+21, "distance_to_the_next_valence_band_of_its_spin_eV": 0.0, "distance_to_the_valence_top_of_the_other_spin_eV": 2.11}, "structure": {"cell": {"a": 8.447, "c": 22.766}, "sites": [["Rb", "3a", 0, 0, 0], ["Rb", "9e", 0.5, 0, 0], ["Ce", "9d", 0.5, 0, 0.5], ["Pu", "3b", 0, 0, 0.5], ["S", "6c", 0, 0, 0.2333], ["S", "18h", 0.1646, 0.8354, 0.5659]], "relaxed_in": "r²SCAN+rVV10", "starting_structure": "a calculated one from the Alexandria database"}, "ground_state": {"method": "r²SCAN+rVV10", "program": "dft", "energy_above_hull_meV_per_atom": 0, "magnetic_order": "ferromagnetic", "kind_of_order_is_decided_in_this_method": false}, "notes_on_the_results": {"notes": ["Electrons: 14.2 mₑ in the ab plane and 71 along c, with a harmonic mean of 19.4. Their density-of-states mass, that of one band with both spins which would hold as many carriers as all their valleys do, is 7.08 mₑ. At the edge's own wavevector, the next band of its spin lies 0.17 eV higher. Among the states within 0.1 eV of the edge, that vertical distance falls to about 0.05 eV. The other spin's edge lies about 0.64 eV higher.", "Holes: 100 mₑ in the ab plane and 3200 along c, with a harmonic mean of 150. Their density-of-states mass, that of one band with both spins which would hold as many carriers as all their valleys do, is 19.8 mₑ. At the edge's own wavevector, the next band of its spin lies 0.01 eV lower. Among the states within 0.1 eV of the edge, that vertical distance falls to zero. The other spin's edge lies about 2.11 eV lower.", "The gap of these bands, 0.36 eV, is well under HSE06's, 2.57, so their edges may be other states than the real ones, or have other shapes.", "The conduction band may be cerium's 4f, which r²SCAN misplaces.", "The remaining notes are on the crystal's structure and ground state.", "The ground state's moments on plutonium are the spins alone, without the orbital moments that spin–orbit coupling brings. The real moments on plutonium, and their order, may be quite different, or they may vanish.", "The magnetic order is undecided, since the lowest states are too close to rank with confidence.", "A distortion to a lower symmetry strains the crystal by up to 0.2%, which is averaged out in the structure that is given."], "on_the_method": {"known_error": "We have no test on magnets or on bands as narrow as its electrons' and holes', whose masses depend strongly on the functional, and whose real carriers often hop as small polarons."}}, "run_times": {"this_property": ["r²SCAN+rVV10 single point with band energies, 5 runs (16 atoms, 84 k-points, spin-polarised): from 4.5 min (bands at 1 k-point) to 5.8 min (bands at 320 k-points) on 16 vCPUs, summing to 26 min.", "BoltzTraP2, band interpolation and Boltzmann transport (16 atoms, 8 bands, 128 irreducible k-points): 4 s on 4 vCPUs (AMD EPYC).", "Together these used 6.9 vCPU-hours."]}}